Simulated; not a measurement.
{"formula": "Pd9AuAl2", "space_group": "P4/mmm", "property": "optical response and colour of a metal", "method": {"name": "r²SCAN", "program": "dft", "known_error": "In our tests on 21 metals, its reflectance near 633 nm missed the measured one by 4 percentage points in the median, but by 19 to 28 in copper, TiN and AuAl₂, and in an earlier test by 38 in VN."}, "notes": ["The spectrum is that of independent particles, without local fields or spin–orbit coupling. The free electrons' damping isn't calculated, but taken as 0.1 eV. The transitions between bands are smeared by 0.1 eV, and their lifetimes, which would smooth peaks and dips, are left out.", "A reflectance is a flat surface's at normal incidence, and the colour is that of its mirror reflection in daylight. They and ε are means over polarisations. The film is free-standing and has that mean ε, and the sunlight is AM1.5G. The sphere is far smaller than the wavelength, and a value for a range is a mean over photon energy.", "The lowest plasmon is taken as the first energy at which ε₁ rises through zero with an ε₂ under 2, or under 5 if that zero is sharp."], "structure": {"cell": {"a": 3.939, "c": 11.48}, "sites": [["Pd", "1a", 0, 0, 0], ["Pd", "2e", 0, 0.5, 0.5], ["Pd", "2g", 0, 0, 0.3374], ["Pd", "4i", 0, 0.5, 0.1759], ["Au", "1c", 0.5, 0.5, 0], ["Al", "2h", 0.5, 0.5, 0.3354]], "relaxed_in": "r²SCAN", "starting_structure": "a calculated one from the Alexandria database"}, "values": {"unscreened_plasma_energy_of_free_electrons_eV": 4.07, "least_unscreened_plasma_energy_over_polarisations_eV": 3.84, "polarisation_of_plasmon_and_onset": "none, as they are those of the mean ε", "lowest_plasmon_eV": null, "interband_onset_eV": null, "reflectance_percent": {"450 nm": 55, "550 nm": 62, "633 nm": 65, "650 nm": 65}, "permittivity_at_633_nm": {"ε1": -9.9, "ε2": 19}, "interband_ε2": {"0.5 eV": 128, "0.75 eV": 74, "1 eV": 42, "1.25 eV": 30, "1.5 eV": 26, "2 eV": 18, "3 eV": 11, "5 eV": 5.5}, "plasmonic_quality_−ε1/ε2_at_633_nm": 0.52, "colour_CIELAB": {"L*": 83, "a*": -1, "b*": 6, "C*": 6}, "sunlight_absorbed_by_an_opaque_piece_percent": 32, "daylight_through_a_10_nm_film_percent": 25, "width_of_hyperbolic_range_eV": 0.0, "absorption_of_a_small_sphere_in_water_um2_per_um3": {"400 to 700 nm": 19, "700 to 1350 nm": 4.2}, "mean_interband_ε2_from_800_to_2500_nm": 53}, "ground_state": {"method": "r²SCAN", "program": "dft", "energy_above_hull_meV_per_atom": 35, "magnetic_order": "none"}, "notes_on_the_results": {"notes": ["The free electrons' plasma energy is 4.07 eV (4.2 across c and 3.8 along c). The mean ε₁ first rises through zero at 6.73 eV, but with an ε₂ of 3.6 that is too damped to count as a plasmon. With such a loss a zero counts only if its width is under a fifth of its energy, and this one's width is more than that energy. The mean ε has no plasmon up to 24 eV.", "The mean ε₂ of the transitions between bands is already over 1 at 0.3 eV, the lowest energy that is looked at, so no onset is given.", "The absorption of a small sphere of it in water has no strong, clear peak between 0.5 and 5 eV, but rises to 85 μm² per μm³ by 5 eV. The sphere's plasmon needs ε₁ near −3.5 and a small ε₂.", "From 6.34 eV to 6.73 eV, ε₁ is negative for one polarisation and positive for another, and that is the widest of several such stretches. But to count as hyperbolic it has to be larger in size than ε₂ in both, and no such range is 0.05 eV wide. Within that stretch it comes nearest at 6.44 eV, where ε is −0.36 + 3.7i across c and 0.12 + 3.8i along c."]}, "run_times": {"this_property": ["r²SCAN single point with independent-particle optics (12 atoms, 324 k-points, 162-point k-mesh for the optics, 195 bands, k·p interpolation between the k-points): 2.3 min on 4 vCPUs (AMD EPYC)."]}}